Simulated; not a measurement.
{"formula": "TiSiTe", "space_group": "P4/nmm", "property": "band gap", "method": {"name": "HSE06, without phonons or spin–orbit coupling, but for the values that name the coupling", "program": "dft", "known_error": "In our tests HSE06 closed several narrow gaps, of up to 0.3 eV, and an optical one of 0.75 eV. A zero can also be false where the real crystal has a lower symmetry."}, "notes": ["The calculation keeps the crystal's symmetry, so it could miss a gap that needs orbitals or charges to order, or atoms to pair."], "structure": {"origin_choice": 2, "cell": {"a": 3.541, "c": 9.628}, "sites": [["Ti", "2c", 0.25, 0.25, 0.2068], ["Si", "2a", 0.75, 0.25, 0], ["Te", "2c", 0.25, 0.25, 0.6593]], "relaxed_in": "r²SCAN+rVV10", "starting_structure": "a calculated one from the Alexandria database"}, "values": {"band_gap_eV": 0.0, "band_gap_with_spin_orbit_eV": 0.0}, "ground_state": {"method": "r²SCAN+rVV10", "program": "dft", "energy_above_hull_meV_per_atom": 7, "band_gap_eV": 0.0, "band_gap_with_spin_orbit_eV": 0.0, "magnetic_order": "none"}, "notes_on_the_results": {"notes": ["When HSE06 is made self-consistent with spin–orbit coupling, there is still no gap."]}, "run_times": {"this_property": ["HSE06 single point with band energies (6 atoms, 128 k-points, bands at 6 k-points): 17 s on 16 vCPUs (AMD EPYC).", "HSE06 single point (6 atoms, 128 k-points): 10 s on 16 vCPUs (AMD EPYC).", "r²SCAN+SOC single point with band energies (6 atoms, 256 k-points, with a search for the band edges over many further k-points): 12 s on 16 vCPUs (AMD EPYC).", "HSE06+SOC single point with band energies (6 atoms, 128 k-points, bands at 2 k-points): 1.8 min on 16 vCPUs (AMD EPYC).", "r²SCAN single point, 2 runs (6 atoms): 5 s (100 k-points) and 10 s (726 k-points) on 4 vCPUs (AMD EPYC).", "r²SCAN single point with band energies (6 atoms, 384 k-points, bands at 186 k-points): 12 s on 4 vCPUs (AMD EPYC).", "Together these used 42 vCPU-minutes."]}}